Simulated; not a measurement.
{"formula": "La3Ni4In2", "space_group": "C2/m", "property": "relaxed structure and formation energy", "method": {"name": "r²SCAN", "program": "dft", "known_error": "On alloys and other crystals with few anions or none in our tests, it missed measured formation enthalpies by 0.05 eV per atom and volumes by 1.5% on average. Its competing phases and elements may have used any of our builds. Put on one zero, their energies agreed within 0.13 meV per atom in nine of ten, but about one magnetic run in fifty ended in another state."}, "notes": ["A learned potential took the relaxation's first steps, and DFT finished it. No distortion of lower symmetry was looked for, except any that an order of spins or orbitals brings, so the crystal may be unstable against one.", "The hull is built from a list of measured and predicted phases of these elements, in the same method. Most of those were relaxed by a learned potential and then loosely by DFT, which in a few left the potential's cell as it was.", "In our tests the cohesive energies of 22 transition metals missed by 0.4 eV per atom on average, and a compound carries its elements' errors in proportion.", "The states at the Fermi level are averaged over about 0.1 eV.", "A label such as La1 counts that element's sites, in the structure's order.", "The formation energy is relative to double hcp La, ferromagnetic fcc Ni and tetragonal In.", "Our list of phases has no other structure of this formula, so none was compared."], "structure": {"cell": {"a": 10.233, "b": 4.433, "c": 8.548, "beta": 95.73}, "sites": [["La", "2a", 0, 0, 0], ["La", "4i", 0.3707, 0, 0.6179], ["Ni", "4i", 0.0758, 0, 0.6245], ["Ni", "4i", 0.2568, 0, 0.9162], ["In", "4i", 0.3272, 0, 0.2161]], "relaxed_in": "r²SCAN", "before_relaxation": {"source": "a calculated one from the Alexandria database", "space_group": "C2/m", "cell": {"a": 10.226, "b": 4.439, "c": 8.673, "beta": 95.61}, "sites": [["La", "2a", 0, 0, 0], ["La", "4i", 0.3706, 0, 0.6179], ["Ni", "4i", 0.0755, 0, 0.6236], ["Ni", "4i", 0.2614, 0, 0.9172], ["In", "4i", 0.3265, 0, 0.2176]]}}, "values": {"formation_energy_eV_per_atom": -0.388, "energy_above_hull_meV_per_atom": 69, "cohesive_energy_eV_per_atom": 4.3, "band_gap_eV": 0.0, "states_at_fermi_level_per_eV_per_atom": 0.63, "unenhanced_sommerfeld_coefficient_mJ_per_K2_per_mol_of_atoms": 1.49, "density_g_per_cm3": 7.58, "volume_Å3_per_atom": 21.44, "magnetic_order": "none", "dimensions_of_bonding": 3, "is_polar": false, "nearest_neighbours_Å": {"Ni–Ni": 2.51, "Ni–In": 2.59, "La–Ni": 2.79}, "neighbours": {"La1": "8 Ni (2 at 2.79, 4 at 3.36 and 2 at 3.38 Å, the nearest two 180° apart) and 4 In at 3.48 Å", "La2": "6 Ni at 2.91 to 3.12 Å, 4 In (1 at 3.27, 2 at 3.41 and 1 at 3.42 Å) and 3 La (1 at 3.48 and 2 at 3.75 Å)", "Ni1": "2 Ni at 2.51 and 2.95 Å, 2 In at 2.74 Å and 6 La at 3.02 to 3.38 Å", "Ni2": "3 In (1 at 2.59 and 2 at 2.60 Å), 3 Ni (2 at 2.65 and 1 at 2.95 Å) and 4 La (1 at 2.79, 1 at 2.91 and 2 at 3.36 Å)", "In": "5 Ni (1 at 2.59, 2 at 2.60 and 2 at 2.74 Å) and 6 La at 3.27 to 3.48 Å"}, "lowest_mixture_of_other_formulas": [{"formula": "LaNiIn", "space_group": "C2/m", "share_of_atoms": 0.593, "formation_energy_eV_per_atom": -0.543, "structure_is_from": "OQMD"}, {"formula": "La7Ni16", "space_group": "I-42m", "share_of_atoms": 0.284, "formation_energy_eV_per_atom": -0.278, "structure_is_from": "the Materials Project"}, {"formula": "La2Ni2In", "space_group": "Cmmm", "share_of_atoms": 0.123, "formation_energy_eV_per_atom": -0.452, "structure_is_by_analogy": true}], "energy_above_that_mixture_meV_per_atom": 69}, "notes_on_the_results": {"notes": ["The relaxed crystal is itself among the listed phases, one built by analogy with a form of La₃Ni₄Ga₂.", "No lower state came from starting with parallel or opposed spins."]}, "run_times": {"relaxation_and_ground_state": ["The learned potential PET-OMat, first guess at the structure, which DFT may not use (9 atoms): 12 s on 4 vCPUs (Intel Xeon).", "r²SCAN single point, 3 runs (9 atoms): from 21 s (200 k-points, light settings) to 46 s (60 k-points, spin-polarised) on 4 vCPUs (Intel Xeon), summing to 91 s.", "r²SCAN single point, 9 runs: from 14 s (9 atoms, 200 k-points, spin-polarised, light settings) to 47 s (18 atoms, 96 k-points, spin-polarised, light settings) on 16 vCPUs (Intel Xeon), summing to 4.2 min.", "r²SCAN relaxation (9 atoms, 225 k-points, 6 steps): 26 s on 16 vCPUs (Intel Xeon).", "r²SCAN single point with band energies (9 atoms, 240 k-points, bands at 347 k-points): 23 s on 16 vCPUs (Intel Xeon).", "Together these used 87 vCPU-minutes."]}}